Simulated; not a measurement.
{"formula": "Ba2SeS", "space_group": "R-3m", "property": "point defect", "of": {"defect": "N on Se's site"}, "method": {"name": "r²SCAN+rVV10 supercell at one k-point, searched from several starting structures in PBEsol, corrected for its size, and set against HSE06's band edges", "program": "VASP 6.6.1, with our DFT code for the band edges and the permittivity, and pydefect 0.10.1 for the correction", "known_error": "Twenty-four acceptors' levels were 0.26 eV from measured ones on average, and mostly too deep; formation energies were 0.5 eV off for Schottky and Frenkel pairs, nearly all in halides, and a like calculation of neutral oxygen vacancies was 0.8 eV off."}, "notes": ["Charges from +1 to −1 were calculated, in a supercell of 48 atoms whose images lie 12.2 Å apart. There, at one mean-value k-point, away from Γ, VASP relaxed eleven defect structures with PBEsol, and then, with r²SCAN+rVV10, the best at each charge that the defect held. A relaxation stops, often at its first step in the second functional, once it is predicted to gain under 4 meV more in the first or 8 meV in the second, and that gain is counted. One that runs out of steps may have up to 50 meV left. The size correction (after Kumagai and Oba) uses a static permittivity of 12.3 to 12.4 by axis.", "N₂ is taken as no richer than at 1000 K and 1 bar, and all else is at 0 K.", "Each charge's spin was chosen at a k-point that splits degenerate levels, and in PBEsol unless another came close there, so a higher one may be the true one. Only the nearest neighbours are listed, so longer bonds may be left out. HSE06 often makes so wide a gap too narrow, by a few tenths of an eV or, in the widest, by over 2 eV, so levels may lie further from one edge or both than is given, and one just inside the true gap may be missed. The edges' error also passes into the formation energies of charged states, and of those with a shallow or localised carrier.", "The remaining notes are on the crystal's structure and ground state.", "The gap in r²SCAN+rVV10 is typically 20 to 30% too narrow, by our tests."], "values": {"host_band_gap_eV": 2.9, "stable_charges": [1, 0, -1], "transition_levels": [{"charges": "+1/0", "above_valence_band_eV": 0.86, "below_conduction_band_eV": 2.04}, {"charges": "0/-1", "above_valence_band_eV": 1.81, "below_conduction_band_eV": 1.1}], "formation_energy_with_fermi_level_at_valence_band_top_eV": {"+1": 0.75, "0": 1.61, "-1": 3.41}, "formation_energy_with_fermi_level_in_mid_gap_eV": 1.61, "growth_for_these_energies": {"favours_the_defect": "most", "chemical_potentials_from_elements_at_0_K_eV": {"N": -1.03, "Se": -4.33}, "in_equilibrium_with": ["N₂ gas at 1000 K and 1 bar", "solid BaSe from the Materials Project", "solid Ba₁₂N₇ from our own calculations"]}, "unpaired_electrons": {"+1": 2, "0": 1, "-1": 0}, "capture_of_a_carrier": {"charge_before": -1, "captures": "hole", "zero_phonon_line_eV": 1.81, "relaxation_energy_eV": 0.65, "mean_phonon_energy_meV": 16, "huang_rhys_factor": 41.0, "classical_barrier_to_nonradiative_capture_eV": 0.51, "emission_peak_if_radiative_eV": 1.16, "emission_width_at_300_K_eV": 0.44}}, "structure": {"cell": {"a": 4.595, "c": 22.526}, "sites": [["Ba", "6c", 0, 0, 0.2473], ["Se", "3a", 0, 0, 0], ["S", "3b", 0, 0, 0.5]], "relaxed_in": "r²SCAN+rVV10", "starting_structure": "a calculated one from the Alexandria database"}, "ground_state": {"method": "r²SCAN+rVV10", "program": "our DFT code", "energy_above_hull_meV_per_atom": 4, "magnetic_order": "none"}, "notes_on_the_results": {"notes": ["Aligned by the mean electrostatic potential, HSE06's valence-band top lies 0.35 eV below r²SCAN+rVV10's, and its conduction-band bottom 0.28 eV above r²SCAN+rVV10's, whose gap is 2.27 eV with the supercell's settings. Unless it is said below, a deep level stays put while those edges move, so its depth changes by that edge's shift.", "At a charge of −1, it has 6 Ba at 2.93 to 2.99 Å, where Se had 6 Ba at 3.29 Å. At a charge of 0, with one unpaired electron and 94% of the atoms' spin on one N, it has 6 Ba at 2.97 to 3.29 Å, where Se had 6 Ba at 3.29 Å. At a charge of +1, with two unpaired electrons and 94% of the atoms' spin on one N, it has 6 Ba at 3.25 to 3.31 Å, where Se had 6 Ba at 3.29 Å.", "These energies put the crystal 4 meV per atom above its competing phases of other formulas, which is within the functional's error, so it is taken as level with them, which narrows the chemical potentials' range or fixes them.", "At a charge of −1 the defect can capture a hole from the valence-band top, which frees 1.81 eV. The atoms then move, by 5.1 amu^½ Å in mass-weighted distance, and give 0.65 eV to phonons, so the emission peaks at 1.16 eV. Of that relaxation, 0.23 eV is the correction for the cell's size, mostly for the ions' polarisation beyond it. The motion and its forces are only those within the cell. By the forces that set off that motion, the phonons' mean energy is 16 meV, and so the Huang–Rhys factor is 41. That makes the band 0.24 eV wide at half its height in the cold, and 0.44 eV at 300 K. The two states' parabolas cross 0.51 eV up, which is the classical barrier to capture without light. Any error in HSE06's gap passes into these energies. Stiff modes rule the phonons' mean energy, so the Huang–Rhys factor is a lower bound. In our tests in GaN, this method's emission peaks were 0.15 to 0.9 eV too low."]}, "run_times": {"this_property": ["Our DFT code, r²SCAN single point, 2 runs (4 atoms): 4 s (64 k-points) and 5 s (256 k-points) on 4 vCPUs (AMD EPYC).", "Our DFT code, r²SCAN single point with band energies, 2 runs (4 atoms, 64 k-points): 5 s (bands at 9 k-points) and 6 s (bands at 48 k-points) on 4 vCPUs (AMD EPYC).", "Our DFT code, HSE06 single point (4 atoms, 64 k-points): 10 s on 16 vCPUs (Intel Xeon).", "Our DFT code, r²SCAN single point with band energies (4 atoms, 196 k-points, bands at 4 k-points): 10 s on 4 vCPUs (Intel Xeon).", "Our DFT code, r²SCAN DFPT Γ-point phonons, permittivity and Born charges with their ground state (4 atoms, 108 k-points, further k-points of its own for the field's response): 57 s on 4 vCPUs (Intel Xeon).", "pydefect, finite-size charge corrections, 11 runs: 2 s each on 4 vCPUs (AMD EPYC), summing to 22 s.", "Its runs, timed or not, include those on the perfect crystal, and any on an element, but not those behind its hull of competing phases."]}}